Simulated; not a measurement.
{"formula": "SrScZn17", "space_group": "R3m", "property": "optical response and colour of a metal", "method": {"name": "r²SCAN", "program": "dft", "known_error": "In our tests on 21 metals, its reflectance near 633 nm missed the measured one by 4 percentage points in the median, but by 19 to 28 in copper, TiN and AuAl₂, and in an earlier test by 38 in VN."}, "notes": ["The spectrum is that of independent particles, without local fields or spin–orbit coupling. The free electrons' damping isn't calculated, but taken as 0.1 eV. The transitions between bands are smeared by 0.1 eV, and their lifetimes, which would smooth peaks and dips, are left out.", "A reflectance is a flat surface's at normal incidence, and the colour is that of its mirror reflection in daylight. They and ε are means over polarisations. The film is free-standing and has that mean ε, and the sunlight is AM1.5G. The sphere is far smaller than the wavelength, and a value for a range is a mean over photon energy. The dip is the lowest clear local minimum from 390 to 750 nm, and its place is only rough.", "The lowest plasmon is taken as the first energy at which ε₁ rises through zero with an ε₂ under 2, or under 5 if that zero is sharp. The strongest peak of energy loss can lie far higher. Over 8 eV ε₁ often grazes zero, so the plasmon can be many eV wide, and another zero could have counted. Its energy hasn't been tested against measurement."], "structure": {"cell": {"a": 8.898, "c": 13.008}, "sites": [["Sr", "3a", 0, 0, 0.001], ["Sc", "3a", 0, 0, 0.3299], ["Zn", "3a", 0, 0, 0.5584], ["Zn", "3a", 0, 0, 0.7572], ["Zn", "9b", 0.1671, 0.8329, 0.1493], ["Zn", "9b", 0.1684, 0.8316, 0.4971], ["Zn", "9b", 0.1745, 0.8255, 0.8438], ["Zn", "18c", 0.0395, 0.369, 0.3299]], "relaxed_in": "r²SCAN", "starting_structure": "a calculated one from the Alexandria database"}, "values": {"unscreened_plasma_energy_of_free_electrons_eV": 4.02, "least_unscreened_plasma_energy_over_polarisations_eV": 3.83, "polarisation_of_plasmon_and_onset": "none, as they are those of the mean ε", "lowest_plasmon_eV": 12.19, "interband_onset_eV": null, "reflectance_percent": {"450 nm": 69, "550 nm": 63, "633 nm": 59, "650 nm": 59}, "permittivity_at_633_nm": {"ε1": -0.17, "ε2": 29}, "dip_in_reflectance": {"wavelength_nm": 650, "reflectance_percent": 59}, "interband_ε2": {"0.5 eV": 143, "0.75 eV": 74, "1 eV": 39, "1.25 eV": 31, "1.5 eV": 30, "2 eV": 29, "3 eV": 19, "5 eV": 4.1}, "plasmonic_quality_−ε1/ε2_at_633_nm": 0.01, "colour_CIELAB": {"L*": 84, "a*": -1, "b*": -5, "C*": 5}, "sunlight_absorbed_by_an_opaque_piece_percent": 32, "daylight_through_a_10_nm_film_percent": 12, "width_of_hyperbolic_range_eV": 0.0, "absorption_of_a_small_sphere_in_water_um2_per_um3": {"400 to 700 nm": 8.9, "700 to 1350 nm": 4.2}, "mean_interband_ε2_from_800_to_2500_nm": 55}, "ground_state": {"method": "r²SCAN", "program": "dft", "energy_above_hull_meV_per_atom": 50, "magnetic_order": "none"}, "notes_on_the_results": {"notes": ["The free electrons' plasma energy is 4.02 eV (4.1 across c and 3.8 along c). The mean ε₁ first rises through zero at 2.00 eV, but with an ε₂ of 30 that is too damped to count as a plasmon. The lowest zero that is sharp, or has little loss, is the plasmon at 12.19 eV.", "The mean ε₂ of the transitions between bands is already over 1 at 0.3 eV, the lowest energy that is looked at, so no onset is given. A clear window, in which it stays under 1 just above the plasmon, is looked for only where the plasmon lies under 5 eV.", "At 633 nm, by axis, ε is −0.94 + 29i across c and 1.4 + 29i along c.", "The absorption of a small sphere of it in water has no strong, clear peak between 0.5 and 5 eV, but rises to 76 μm² per μm³ by 5 eV. The sphere's plasmon needs ε₁ near −3.5 and a small ε₂.", "From 1.88 eV to 2.03 eV, ε₁ is negative for one polarisation and positive for another. But to count as hyperbolic it has to be larger in size than ε₂ in both, and no such range is 0.05 eV wide. Within that stretch it comes nearest at 1.93 eV, where ε is −1.5 + 28i across c and 1.3 + 27i along c."]}, "run_times": {"this_property": ["r²SCAN single point with independent-particle optics (19 atoms, 200 k-points, 214 bands, k·p interpolation between the k-points): 6.1 min on 4 vCPUs (Intel Xeon)."]}}